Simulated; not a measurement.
{"formula": "YBiO3", "space_group": "R3c", "property": "refractive index and optical absorption", "method": {"name": "r²SCAN with spin–orbit coupling, by independent particles, with the shift that would give HSE06's gap without the coupling, and without excitons, local fields or phonons", "program": "dft", "known_error": "In our tests it missed 15 measured gaps of compounds of Tl, Pb or Bi by 0.4 eV on average, mostly too low, and eight refractive indices were 4% too high."}, "notes": ["Each transition is smeared by 0.1 eV, which limits how well an onset is placed.", "The remaining notes are on the crystal's structure and ground state.", "With spin–orbit coupling a gap in r²SCAN is usually too narrow, so it needn't be nearer the real one than the gap without."], "caution": "The crystal's structure or ground state is in some doubt; see the notes after the results.", "values": {"refractive_index_at_long_wavelengths": 2.21, "electronic_permittivity": 4.9, "refractive_index_at_589_nm": 2.3, "refractive_index_at_589_nm_by_polarisation": {"across c": 2.32, "along c": 2.27}, "birefringence_at_long_wavelengths": 0.036, "birefringence_at_589_nm": 0.049, "abbe_number": 18, "onset_of_direct_absorption_at_1_per_μm_eV": 4.0, "onset_above_band_gap_eV": 0.15, "onset_of_direct_absorption_at_10_per_μm_eV": 4.1, "direct_absorption_at_589_nm_per_μm": 0, "efficiency_of_an_ideal_solar_cell_0.5_μm_thick_by_direct_absorption_percent": 0.0}, "structure": {"cell": {"a": 6.054, "c": 15.024}, "sites": [["Y", "6a", 0, 0, 0], ["Bi", "6a", 0, 0, 0.2119], ["O", "18b", 0.0463, 0.2907, 0.1118]], "relaxed_in": "r²SCAN", "starting_structure": "a calculated one from the Materials Project"}, "ground_state": {"method": "r²SCAN", "program": "dft", "energy_above_hull_meV_per_atom": 65, "magnetic_order": "none"}, "notes_on_the_results": {"notes": ["Every transition is moved up by 0.69 eV, which without the coupling would make the least direct gap 4.53 eV, as in HSE06. The coupling narrows r²SCAN's least direct gap by 0.53 eV, to 3.31 eV, which the shift makes 4.00 eV. It narrows r²SCAN's band gap by 0.46 eV, and the same change turns the 4.30 eV in HSE06 into 3.85 eV.", "The polarisations' onsets lie close together: their spread, from where one reaches 1 per μm to where all do, is 0.01 eV.", "Up to 11 eV, the mean ε₂, smoothed, has peaks of 5.4 at 4.4 eV, 6.5 at 5.9 eV, 5.8 at 7.0 eV and 5.9 at 7.9 eV.", "Without the coupling, by the same functional and shift, absorption would reach 1 per μm at 4.53 eV, which is 0.23 eV above its band gap of 4.30 eV; the index at 589 nm would be 2.25; the Abbe number would be 22.1; a film's efficiency would be 0.0%.", "The remaining notes are on the crystal's structure and ground state.", "Another structure of this formula, one built by analogy in space group C2/c, lies 14 meV per atom below the crystal.", "Without spin–orbit coupling, a wide gap in r²SCAN of an oxide of Bi is typically within about 10% of the measured edge of absorption."]}, "run_times": {"this_property": ["r²SCAN single point (10 atoms, 4×4×4 k-mesh): 5 s on 4 vCPUs (AMD EPYC).", "HSE06 single point with band energies (10 atoms, 3×3×3 k-mesh, bands at 4 k-points): 14 s on 16 vCPUs (AMD EPYC).", "r²SCAN+SOC single point with band energies (10 atoms, 4×4×4 k-mesh, with a search for the band edges): 52 s on 16 vCPUs (AMD EPYC).", "r²SCAN+SOC single point with independent-particle optics (10 atoms, 5×5×5 k-mesh, 15×15×15 k-mesh for the optics, 88 empty bands): 5.9 min on 16 vCPUs (AMD EPYC).", "r²SCAN single point with independent-particle optics (10 atoms, 5×5×5 k-mesh, 15×15×15 k-mesh for the optics, 44 empty bands): 79 s on 16 vCPUs (AMD EPYC).", "r²SCAN single point with independent-particle optics (10 atoms, 5×5×5 k-mesh, 44 empty bands): 3.7 min on 4 vCPUs (AMD EPYC).", "Together these used 2.5 vCPU-hours."]}}